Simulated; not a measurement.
{"material": "amorphous Ge₄₆Sb₁₉As₅Te₃₀", "nominal_atomic_percent": {"As": 5.0, "Ge": 46.0, "Sb": 19.0, "Te": 30.0}, "how_its_cells_were_made": "A learned potential (a NEP) cooled 6 melts of about 100 atoms (starting temperature 1200 K) at 0.7 K/ps, under 0.3 GPa, and another, PET-MAD, annealed them. VASP, in r²SCAN+rVV10 without spin, then relaxed each glass's atoms and volume at 0 K. The melts were cooled under a load, which was chosen to bring six trial glasses near their measured densities. So fast a quench leaves more disorder than a real glass has, and the composition may really crystallise or unmix.", "cell": "Number 3 of 6. One cell's values scatter about the glass's.", "atoms_in_the_cell": {"As": 5, "Ge": 46, "Sb": 19, "Te": 30}, "structure": {"method": "A learned potential's quench, last relaxed in r²SCAN+rVV10 by our DFT code.", "cubic_cell_side_angstrom": 14.359, "positions_angstrom": {"As": [[4.44, 1.87, 0.7], [12.41, 13.69, 7.28], [7.56, 11.22, 3.31], [4.62, 9.98, 0.18], [0.38, 8.38, 7.27]], "Ge": [[12.36, 11.62, 11.79], [4.67, 1.27, 6.48], [13.43, 13.5, 4.25], [10.92, 13.39, 4.1], [5.32, 0.02, 10.87], [11.43, 9.77, 2.62], [12.14, 0.49, 9.4], [8.74, 12.17, 9.56], [6.06, 8.65, 9.06], [5.24, 10.16, 10.77], [11.62, 3.23, 11.72], [12.24, 7.18, 4.86], [10.87, 0.42, 0.68], [1.82, 8.85, 9.33], [9.87, 11.66, 2.68], [3.95, 3.12, 2.77], [7.34, 8.87, 2.5], [4.51, 4.54, 12.32], [4.74, 5.31, 7.33], [10.13, 13.28, 6.45], [9.74, 0.82, 2.82], [12.61, 7.57, 8.35], [3.04, 3.6, 14.04], [8.04, 6.88, 3.89], [0.05, 13.11, 12.33], [14.34, 0.52, 10.56], [7.36, 7.3, 12.65], [14.09, 2.79, 11.5], [10.24, 2.42, 13.72], [0.99, 0.2, 14.25], [13.28, 6.53, 10.43], [2.81, 0.31, 1.69], [9.95, 4.51, 0.86], [3.69, 6.81, 11.9], [0.79, 2.63, 13.68], [2.23, 9.91, 13.93], [4.41, 13.04, 6.89], [11.4, 9.75, 8.67], [3.64, 3.14, 7.91], [5.25, 8.53, 12.64], [13.29, 2.76, 3.05], [3.66, 13.3, 9.22], [7.78, 13.94, 5.76], [3.04, 11.03, 10.0], [1.12, 6.19, 6.37], [2.08, 11.69, 12.16]], "Sb": [[8.28, 7.83, 6.43], [7.32, 1.01, 1.65], [7.36, 5.02, 6.86], [3.93, 7.09, 9.3], [1.02, 4.81, 10.38], [0.59, 11.07, 1.35], [13.15, 9.76, 4.7], [0.85, 8.71, 2.95], [4.66, 8.57, 2.43], [1.54, 7.32, 13.41], [6.8, 11.88, 7.26], [8.27, 7.33, 10.01], [7.15, 4.56, 12.94], [0.05, 8.72, 11.4], [3.15, 10.94, 3.43], [6.53, 12.55, 1.21], [12.49, 9.89, 0.17], [5.84, 9.29, 6.46], [4.61, 13.34, 3.18]], "Te": [[2.48, 11.44, 6.09], [13.4, 4.0, 0.64], [1.46, 0.18, 8.46], [10.66, 13.69, 11.21], [8.65, 8.75, 0.09], [11.36, 5.84, 12.05], [13.43, 11.31, 9.23], [3.13, 5.37, 1.63], [7.26, 4.73, 1.4], [3.74, 13.58, 13.02], [7.98, 1.15, 13.19], [7.4, 4.61, 9.67], [13.48, 7.38, 1.06], [6.86, 12.07, 11.56], [3.69, 2.69, 10.54], [10.88, 2.77, 9.24], [6.97, 1.17, 7.83], [11.38, 5.8, 6.9], [13.3, 0.25, 1.73], [9.83, 9.97, 10.74], [14.22, 5.6, 4.15], [10.44, 3.35, 3.31], [10.11, 10.58, 6.54], [0.98, 3.85, 7.67], [3.48, 6.4, 5.31], [12.88, 1.45, 5.74], [10.52, 7.22, 2.86], [10.05, 12.34, 0.1], [1.88, 1.8, 3.76], [5.84, 2.77, 4.56]]}}, "density": {"method": "The volume that VASP's r²SCAN+rVV10 gave after the learned potential's quench.", "known_error": "It was about 4% under the measured density in 32 chalcogenide glasses and films.", "g_per_cm3": 5.53}, "thermal_conductivity": {"method": "Calculated by the harmonic theory of Allen and Feldman, in r²SCAN+rVV10 without spin, by our plane-wave PAW DFT code. That relaxed the cell's atoms again at its volume, to 0.003 eV/Å, and found its force constants by perturbation theory, at 300 eV and Γ. They were interpolated to 4×4×4 wavevectors. The long-ranged forces of the Born charges are left out in this cell, where the filled and empty levels at that k-point, which may be a defect's, lie within 0.5 eV, and the levels there are smeared by 0.05 eV. A mode's diffusivity sums its couplings to the others by the heat flux, and we gave that sum's delta function a Gaussian's standard deviation of 0.39 meV, which is four spacings of the lower half of the modes. The modes have Bose–Einstein statistics, and the structure is frozen at every temperature. Anharmonicity, the long free paths of sound waves, any electrons' heat and a film's interfaces are left out.", "known_error": "It usually reads low, and it failed its check on changes. For about 35 chalcogenide glasses and films at room temperature, it gave a median of about 0.75 of the measured value, and 0.6 to 1.15 for eight in ten. Most bulk selenides read about 0.7, as did Ge₂Sb₂Te₅, the best-measured film, while one laboratory's films and two Te-rich glasses mostly read high. It followed the changes among bulk Ge–Ga–Se glasses, but among like tellurides it did worse than assuming none. Other temperatures are unchecked, and many such glasses soften or crystallise below 600 K.", "at_300_k_w_per_m_k": 0.154, "along_x_y_and_z_at_300_k_w_per_m_k": [0.162, 0.156, 0.144], "by_temperature_w_per_m_k": {"100 K": 0.142, "150 K": 0.149, "200 K": 0.152, "250 K": 0.153, "300 K": 0.154, "400 K": 0.155, "500 K": 0.155, "600 K": 0.156}}, "run_times": ["r²SCAN+rVV10 relaxation, perturbation theory and Allen–Feldman sums in our DFT code (100 atoms): 944 s on 16 vCPUs (AMD EPYC)."]}